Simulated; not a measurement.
{"formula": "Li2TiGeO5", "space_group": "P4/nmm", "property": "the electronic and static permittivities, Born charges and optical vibrations at Γ", "method": {"name": "the dielectric response, starting from the crystal as relaxed in BLYP", "program": "our DFT code", "run_in": "BLYP", "as_run": ["Our DFT code calculated the response to a field and the vibrations at Γ by perturbation theory in BLYP, for the relaxed crystal."], "by_quantity": ["birefringence: BLYP, of the electrons alone, at long wavelengths; in size", "refractive index: BLYP, of the electrons alone, at long wavelengths"], "in_general": "Perturbation theory gives the electronic permittivity and, except in most magnets, the Born charges. Where it can't take the ground state's functional, another stands in. Harmonic vibrations give the ions' part. Against measurements, r²SCAN's electronic permittivity was typically 5% off (HSE06's 2%), at worst 31% high or 66% low, and the top frequency 3%. Across 120 crystals, r²SCAN's static permittivity was typically 4% off below 20, and 21% above. Our DFT code gives the electrons' response and force constants. A repeat uses VASP. Our own scripts take slopes where runs give only forces or Berry phases, impose symmetry and sum rules, find the modes, and apply Gonze and Lee's formulas."}, "notes": ["Our DFT code calculated the response to a field and the vibrations at Γ by perturbation theory in BLYP, for the relaxed crystal."], "caution": "Some of these results are doubtful; see the notes after them.", "structure": {"origin_choice": 2, "cell": {"a": 6.704, "c": 4.579}, "sites": [["Li", "4d", 0, 0, 0], ["Ti", "2c", 0.25, 0.25, 0.394], ["Ge", "2b", 0.75, 0.25, 0.5], ["O", "2c", 0.25, 0.25, 0.7673], ["O", "8i", 0.25, 0.5364, 0.2678]], "relaxed_in": "BLYP", "starting_structure": "a calculated one from the Materials Project"}, "values": {"electronic_permittivity": 3.64, "static_permittivity": null, "refractive_index": 1.908, "birefringence": 0.118, "lowest_optical_vibration_at_Γ_in_cm⁻¹": -73, "highest_vibration_at_Γ_without_the_longitudinal_shift_in_cm⁻¹": 821, "highest_vibration_at_Γ_with_the_longitudinal_shift_in_cm⁻¹": 897}, "notes_on_the_results": {"notes": ["Electronic permittivity ε∞, with the ions held: 3.79 in the plane of a and b and 3.34 along c, with a mean of 3.64. Well below the gap and above the vibrations, the mean gives a refractive index of 1.908, and the birefringence is 0.118, with the lower index for a field along c.", "Born charges in e, as means over directions: Li +1.16 (principal values +0.99, +1.06 and +1.42), Ti +4.09 (principal values +3.14, +4.56 and +4.56), Ge +3.41 (principal values +2.26, +3.99 and +3.99), O1 −1.64 (principal values −2.84, −1.04 and −1.04), O2 −2.04 (principal values −3.36, −1.44 and −1.33).", "The static permittivity is too unsure to count as a result. A vibration at Γ is imaginary, at 73i cm⁻¹, so in BLYP the crystal would distort, unless zero-point motion or heat holds it. The ions' response holds only at a minimum. Moving the atoms along the vibration at 73i cm⁻¹ would lower the space group to Aem2 or Pmn2_1, or further, depending on how its components are combined. From the electrons and the real vibrations alone, the static permittivity would be 12.3 in the plane of a and b and 9.35 along c, with a mean of 11.3.", "Optical vibrations at Γ, without the longitudinal shift, run from 73i to 821 cm⁻¹, and number 51. The lowest one's kinetic energy is 56% Li and 42% O, and the highest one's 76% O and 21% Ti. With the field that a long polar wave brings, the highest frequency in any direction is 897 cm⁻¹.", "By site, the lowest vibration's kinetic energy is 56% Li and 38% O1."], "on_the_method": {"caveats": ["The static permittivity is too unsure to count as a result. A vibration at Γ is imaginary, at 73i cm⁻¹, so in BLYP the crystal would distort, unless zero-point motion or heat holds it."]}}, "run_times": {"this_calculation": ["Our DFT code, BLYP DFPT Γ-point phonons, permittivity and Born charges with their ground state (18 atoms, 48 k-points, further k-points of its own for the field's response): 22 s on 16 vCPUs (AMD EPYC)."]}}